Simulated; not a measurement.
{"formula": "TeO2", "space_group": "C2/c", "property": "point defect", "of": {"defect": "S on O's site"}, "method": {"name": "r²SCAN+rVV10 supercell at one k-point, searched from several starting structures in PBEsol, corrected for its size, and set against HSE06's band edges", "program": "VASP 6.6.1, with our DFT code for the band edges and the permittivity, and pydefect 0.10.1 for the correction"}, "notes": ["Charges from +4 to −2 were calculated, in a supercell of 48 atoms whose images lie 9.5 Å apart. There, at one mean-value k-point, away from Γ, VASP relaxed 26 defect structures with PBEsol, and then, with r²SCAN+rVV10, the best at each charge that the defect held. A relaxation stops, often at its first step in the second functional, once it is predicted to gain under 4 meV more in the first or 8 meV in the second, and that gain is counted. One that runs out of steps may have up to 50 meV left. The size correction (after Kumagai and Oba) uses a static permittivity of 5 to 21 by axis.", "The remaining notes are on the crystal's structure and ground state.", "The gap in r²SCAN+rVV10 is typically 20 to 30% too narrow, by our tests."], "caution": "Some of these results are doubtful; see the notes after them.", "values": {"stable_charges": null, "transition_levels": null, "formation_energy_with_fermi_level_at_valence_band_top_eV": null, "formation_energy_with_fermi_level_in_mid_gap_eV": null}, "structure": {"cell": {"a": 7.236, "b": 4.925, "c": 5.256, "beta": 101}, "sites": [["Te", "4e", 0, 0.1785, 0.25], ["O", "8f", 0.1559, 0.0791, 0.6155]], "relaxed_in": "r²SCAN+rVV10", "starting_structure": "a calculated one from the Alexandria database"}, "ground_state": {"method": "r²SCAN+rVV10", "program": "our DFT code", "energy_above_hull_meV_per_atom": 11, "magnetic_order": "none"}, "notes_on_the_results": {"notes": ["The band edges are HSE06's, by our DFT code, 3.8 eV apart. Aligned by the mean electrostatic potential, HSE06's valence-band top lies 0.49 eV below r²SCAN+rVV10's, and its conduction-band bottom 0.29 eV above r²SCAN+rVV10's, whose gap is 2.99 eV with the supercell's settings. These values leave out spin–orbit coupling, which narrows the ground state's gap by 0.05 eV. Unless it is said below, a deep level stays put while those edges move, so its depth changes by that edge's shift.", "The defect's levels aren't settled, since at a charge of +3 the whole cell rearranged. Started from the same rearrangement, the perfect supercell gains nothing that matters in PBEsol, so the rearrangement is the defect's own, and reaches too far for this cell.", "The study goes on without counting those runs of the defect, so none of the numbers below is settled. As the Fermi level rises through the gap, the defect's charge goes from +4 to +2, then 0, then −2. (+4/+2) lies 0.47 eV above the valence-band top and 3.30 eV below the conduction-band bottom. It takes more than one electron at once (negative U), and there the charge +3 lies 0.49 eV higher. (+2/0) lies 0.97 eV above the valence-band top and 2.80 eV below the conduction-band bottom. It takes more than one electron at once (negative U), and there the charge +1 lies 0.48 eV higher with its hole self-trapped (and its self-interaction taken out). (0/−2) lies 3.06 eV above the valence-band top and 0.71 eV below the conduction-band bottom. It takes more than one electron at once (negative U), and there the charge −1 lies 0.27 eV higher.", "At a charge of 0, it has 3 Te at 2.36 to 2.81 Å and 4 O at 2.81 to 2.87 Å, where O had 3 Te at 1.92 to 2.73 Å and 3 O at 2.47 to 2.74 Å, and lies 0.6 Å off the site. At a charge of +2, it has 1 O at 1.70 Å, where O had 2 Te at 1.92 to 2.09 Å (of which 2 Te are now 2.40 to 3.02 Å away), and lies 0.8 Å off the site, and one O atom has moved 1.8 Å towards the defect's site. At a charge of −2, it has 4 Te at 2.51 to 3.02 Å and 5 O at 2.87 to 3.03 Å, where O had 3 Te at 1.92 to 2.73 Å and 5 O at 2.47 to 3.03 Å, and lies 0.8 Å off the site, and one Te atom has moved 1.0 Å away from the defect's site. At a charge of +4, it has 2 O at 1.63 to 1.66 Å, where O had 2 Te at 1.92 to 2.09 Å (of which 2 Te are now 2.72 to 2.84 Å away), and lies 1.3 Å off the site, and one Te atom has moved 1.8 Å away from the defect's site.", "Formation energy, not settled: 2.28 eV with the Fermi level in mid-gap (−0.60 eV at the valence-band top and 0.85 eV at the conduction-band bottom), under the conditions of growth that favour the defect most, with chemical potentials, counted from the elements at 0 K, of −1.00 eV for S and −1.67 eV for O, in equilibrium with elemental Te and solid Te₂SO₇ from the Materials Project. Where the energy is below zero, the defect would form until it had moved the Fermi level.", "At a charge of −2 the defect can capture a hole from the valence-band top, which frees 2.79 eV. Its luminescence isn't settled, since its levels aren't, so these numbers are only for information. The atoms then move, by 5.9 amu^½ Å in mass-weighted distance, and give 0.79 eV to phonons, so the emission peaks at 2.00 eV. Of that relaxation, 0.11 eV is the correction for the cell's size, mostly for the ions' polarisation beyond it. The motion and its forces are only those within the cell. By the forces that set off that motion, the phonons' mean energy is 34 meV, and so the Huang–Rhys factor is 23. That makes the band 0.38 eV wide at half its height in the cold, and 0.51 eV at 300 K. The two states' parabolas cross 1.3 eV up, which is the classical barrier to capture without light. Any error in HSE06's gap passes into these energies. This capture is at the level (−1/−2), 2.79 eV above the valence-band top and 0.98 eV below the conduction-band bottom. That isn't among the levels above, since the state at a charge of −1 misses being stable by 0.27 eV where it comes nearest. In that state, with one unpaired electron and 62% of the atoms' spin on one Te and one S, it has 3 Te at 2.54 to 2.67 Å and 5 O at 2.87 to 2.99 Å, where O had 3 Te at 1.92 to 2.73 Å and 5 O at 2.47 to 3.03 Å, and lies 0.7 Å off the site.", "At a charge of +4 and +3 at least one starting structure didn't settle, or rearranged the whole cell, and is left out.", "These further numbers aren't settled. Another state at a charge of +3 isn't counted, since the whole cell rearranged. If it is counted, then by r²SCAN+rVV10's own states, at +4, +3, +2, +1, 0, −1 and −2, without the trapped one, the uncounted state at a charge of +3 misses being stable by 0.29 eV.", "No charge more positive than +4 was calculated, though it may reach one, so a level may be missing, and the formation energy too high. An electron that might trap itself beside it wasn't sought. Only the nearest neighbours are listed, so longer bonds may be left out.", "The remaining notes are on the crystal's structure and ground state.", "The crystal lies 11 meV per atom above another structure of this formula, a measured one (COD 1530871) in space group P4_32_12, whose strongest bonds, judged by their lengths, form a three-dimensional network."], "on_the_method": {"known_error": "This sort of defect wasn't checked systematically, but donors' levels deeper than 0.1 eV were 0.4 eV from measured ones on average, and anion vacancies' 0.6 eV; formation energies were 0.5 eV off for Schottky and Frenkel pairs, nearly all in halides, and a like calculation of neutral oxygen vacancies was 0.8 eV off."}}, "run_times": {"this_property": ["Our DFT code, r²SCAN single point, 2 runs (6 atoms): 4 s (128 k-points) and 5 s (400 k-points) on 4 vCPUs (AMD EPYC).", "Our DFT code, r²SCAN single point with band energies, 3 runs (6 atoms, 128 k-points): from 5 s (bands at 58 k-points) to 10 s (bands at 180 k-points) on 4 vCPUs (AMD EPYC), summing to 20 s.", "Our DFT code, HSE06 single point with band energies (6 atoms, 75 k-points, bands at 4 k-points): 20 s on 16 vCPUs (AMD EPYC).", "Our DFT code, r²SCAN single point with band energies (6 atoms, 192 k-points, bands at 4 k-points): 8 s on 4 vCPUs (AMD EPYC).", "Our DFT code, r²SCAN DFPT Γ-point phonons, permittivity and Born charges with their ground state (6 atoms, 128 k-points, further k-points of its own for the field's response): 16 s on 16 vCPUs (AMD EPYC).", "pydefect, finite-size charge corrections, 37 runs: 2 to 7 s each on 4 vCPUs (AMD EPYC), summing to 2.0 min.", "Its runs, timed or not, include those on the perfect crystal, and any on an element, but not those behind its hull of competing phases."]}}